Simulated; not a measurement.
{"material": "amorphous Hf₅₆Ta₂₀Si₁₄La₁₀ oxide", "family": "amorphous high-κ oxides", "design": {"base": "Hf", "second": "La", "second_percent": 10, "third": "Si", "third_percent": 14, "fourth": "Ta", "fourth_percent": 20, "nitrogen": 0}, "nominal_atomic_percent": {"Hf": 18.36, "La": 3.28, "O": 67.21, "Si": 4.59, "Ta": 6.56}, "method": "One cell of this glass, which learned potentials quenched from the melt and DFT then relaxed. One cell's values scatter about the glass's. Springs kept the hot anions from pairing. So fast a quench leaves more disorder than a real glass has, and the composition may really crystallise or unmix. VASP then calculated the cells in r²SCAN+rVV10 at one k-point, without spin. A cell counts as relaxed if no force is over 0.15 eV/Å. A learned potential proposes how the ions follow a strain or a field, and directions in which it slides are pinned. That can leave one cell's modulus a fifth too high. The moduli are Voigt's averages, an upper bound. Neighbours are counted within 1.32 times the cation's usual distance to its three nearest anions, and their means are over the cations. The mean bond length averages each kind of bond's median. The formation energy is from the elements' crystals and molecules, whose runs had their own cutoff and k-meshes, with no correction. The electrons' responses are plain r²SCAN's. The spectrum is of independent electrons on a finer mesh, with the empty bands raised by HSE06's shift. Tauc's line is fitted where α is 30,000 to 200,000 per cm, and no gap is given where it ends well below the cells' lowest transitions. The index is at 633 nm, from ε∞ in a finite field, with that spectrum's dispersion.", "check_against_measurements": {"summary": "Against measurements on dense films and bulk glasses of oxides and oxynitrides, this method's mean error, and its root-mean-square error in a change, were: density 1% low and 5% (45 cases); Young's modulus 18% low and 21% (29 cases); index 1% high and 3% (34 cases); dielectric constant κ 3% low and 37% (76 cases); Tauc gap 13% low and 23% (31 cases, and 1 with no value). Over amorphous materials of all sorts, they were 1% high and 2% for 50 bond lengths, and 1% high and 13% for 53 coordination numbers. No formation energy or thermal conductivity was compared.", "properties": {"density": {"bar": "met", "least_change_taken_as_resolved": "12%"}, "Young's modulus": {"bar": "missed, with an error in a change of 21% (23% among films), against a bar of 11% and 64% for predicting no change", "least_change_taken_as_resolved": "26%"}, "refractive index": {"bar": "missed, with an error in a change of 4.1% among films, against a bar of 3.5% and 19% for predicting no change", "least_change_taken_as_resolved": "7%"}, "dielectric constant κ": {"bar": "missed, with an error in a change of 37% (45% among films), against a bar of 15% and 90% for predicting no change", "least_change_taken_as_resolved": "57%"}, "Tauc gap": {"bar": "missed, with an error in a change of 23%, against a bar of 9% and 39% for predicting no change", "least_change_taken_as_resolved": "26%"}, "mean bond length": {"bar": "missed, with an error in a change of 2.7% among films, against a bar of 2% and 22% for predicting no change", "least_change_taken_as_resolved": "4%"}, "mean coordination number": {"bar": "missed, with an error in a change of 13% (15% among films), against a bar of 10% and 69% for predicting no change", "least_change_taken_as_resolved": "17%"}}}, "atoms_in_the_cell": {"Hf": 19, "La": 3, "O": 68, "Si": 4, "Ta": 7}, "density_g_per_cm3": 7.588, "youngs_modulus_gpa": 100.445, "mean_coordination": 5.848, "mean_bond_length_angstrom": 2.072, "formation_energy_ev_per_atom": -3.462, "static_dielectric_constant": 15.674, "refractive_index": 1.987, "tauc_gap_ev": 5.146, "bulk_modulus_gpa": 76.847, "shear_modulus_gpa": 39.171, "electronic_dielectric_constant": 3.832, "hse06_gap_between_levels_at_gamma_ev": 5.04, "failures": [], "structure_from_the_learned_potential": {"cubic_cell_side_angstrom": 11.147, "positions_angstrom": {"Hf": [[3.998, 9.948, 10.921], [4.01, 1.414, 5.883], [2.54, 1.555, 0.866], [10.12, 5.121, 3.119], [1.559, 4.712, 1.287], [7.931, 8.889, 6.003], [10.666, 2.038, 1.947], [3.954, 3.683, 3.474], [9.781, 0.856, 5.584], [4.884, 1.943, 9.048], [6.867, 4.836, 9.44], [7.481, 2.797, 6.758], [10.958, 8.8, 7.502], [2.204, 0.397, 8.764], [6.704, 5.867, 3.863], [5.711, 3.092, 0.742], [4.963, 6.114, 6.734], [0.969, 9.692, 1.005], [7.336, 2.764, 3.524]], "La": [[3.696, 7.435, 2.634], [9.916, 6.829, 10.461], [5.717, 10.837, 2.816]], "O": [[0.919, 2.943, 0.682], [1.215, 10.09, 7.854], [7.957, 1.532, 5.048], [10.955, 9.42, 2.647], [9.123, 3.202, 2.81], [4.514, 7.946, 6.274], [4.788, 5.365, 4.838], [11.142, 8.487, 11.07], [5.083, 3.879, 9.986], [10.853, 5.466, 1.223], [6.133, 1.485, 10.666], [3.461, 8.268, 9.754], [10.835, 1.177, 3.846], [3.786, 3.3, 1.337], [0.678, 4.41, 8.228], [4.039, 0.266, 1.242], [0.484, 6.491, 3.566], [0.454, 3.639, 3.185], [3.054, 5.835, 7.997], [0.343, 8.115, 5.708], [2.509, 2.124, 2.971], [2.324, 5.699, 10.872], [1.329, 5.754, 6.053], [6.553, 1.741, 2.023], [4.031, 9.273, 3.973], [8.319, 5.773, 2.816], [7.386, 6.201, 10.921], [2.847, 5.251, 2.747], [2.141, 0.728, 5.23], [3.227, 1.778, 7.681], [8.51, 8.107, 1.248], [9.613, 10.112, 6.147], [4.878, 6.704, 0.33], [5.41, 6.3, 8.814], [5.492, 9.258, 1.0], [7.16, 8.803, 10.24], [9.523, 9.024, 9.012], [6.31, 9.543, 4.997], [4.332, 11.039, 9.267], [0.564, 7.02, 8.323], [7.259, 9.569, 7.739], [6.637, 4.781, 7.271], [8.178, 0.088, 9.628], [8.149, 10.613, 2.877], [9.132, 1.591, 7.339], [9.62, 2.925, 9.615], [5.169, 2.094, 4.276], [2.867, 3.266, 5.219], [9.215, 1.448, 0.71], [3.143, 1.984, 10.17], [0.58, 1.544, 8.739], [2.076, 10.766, 10.672], [9.163, 7.52, 6.909], [0.07, 2.346, 6.106], [7.2, 2.824, 8.786], [5.638, 1.987, 7.043], [8.558, 5.802, 8.636], [6.95, 6.809, 5.797], [9.233, 4.006, 6.993], [2.724, 8.843, 1.207], [6.111, 7.291, 2.574], [0.798, 0.535, 1.479], [7.51, 3.654, 0.008], [9.966, 5.759, 5.233], [7.487, 4.197, 5.021], [5.94, 4.217, 2.703], [8.722, 8.159, 4.224], [4.34, 10.654, 6.224]], "Si": [[4.731, 9.326, 5.439], [0.273, 6.629, 5.151], [1.41, 5.766, 7.678], [8.028, 9.672, 9.154]], "Ta": [[8.167, 1.851, 10.365], [1.353, 2.233, 4.564], [10.666, 2.875, 8.05], [9.143, 9.098, 2.73], [8.486, 5.753, 6.721], [6.679, 7.704, 0.637], [3.788, 6.503, 9.928]]}}, "structure_relaxed_by_dft": {"cubic_cell_side_angstrom": 11.115, "positions_angstrom": {"Hf": [[3.998, 9.919, 10.896], [3.996, 1.417, 5.868], [2.531, 1.561, 0.854], [10.061, 5.104, 3.075], [1.55, 4.697, 1.316], [7.889, 8.841, 5.985], [10.632, 2.03, 1.922], [3.95, 3.693, 3.49], [9.736, 0.834, 5.548], [4.861, 1.954, 9.021], [6.865, 4.832, 9.421], [7.463, 2.774, 6.752], [10.92, 8.769, 7.436], [2.215, 0.372, 8.72], [6.67, 5.879, 3.855], [5.685, 3.105, 0.754], [4.964, 6.101, 6.726], [0.974, 9.675, 1.006], [7.313, 2.779, 3.525]], "La": [[3.622, 7.444, 2.72], [9.889, 6.807, 10.417], [5.725, 10.809, 2.804]], "O": [[0.908, 2.94, 0.676], [1.208, 10.063, 7.792], [7.925, 1.552, 5.038], [10.991, 9.373, 2.689], [9.099, 3.203, 2.798], [4.457, 7.914, 6.225], [4.777, 5.336, 4.828], [11.06, 8.513, 11.042], [5.063, 3.904, 9.97], [10.8, 5.451, 1.192], [6.104, 1.493, 10.648], [3.469, 8.239, 9.727], [10.793, 1.194, 3.828], [3.759, 3.309, 1.333], [0.69, 4.369, 8.161], [4.038, 0.279, 1.242], [0.506, 6.475, 3.494], [0.455, 3.652, 3.162], [3.048, 5.813, 7.974], [0.36, 8.098, 5.641], [2.491, 2.149, 2.949], [2.318, 5.676, 10.859], [1.356, 5.743, 5.995], [6.557, 1.747, 2.018], [3.987, 9.333, 3.983], [8.253, 5.736, 2.759], [7.411, 6.184, 10.889], [2.861, 5.249, 2.758], [2.165, 0.702, 5.15], [3.207, 1.793, 7.655], [8.458, 8.12, 1.292], [9.579, 10.059, 6.115], [4.883, 6.666, 0.337], [5.418, 6.292, 8.782], [5.5, 9.254, 0.994], [7.132, 8.746, 10.207], [9.483, 8.979, 8.946], [6.268, 9.536, 5.009], [4.327, 11.022, 9.249], [0.559, 6.99, 8.265], [7.205, 9.529, 7.709], [6.626, 4.754, 7.251], [8.141, 0.068, 9.607], [8.204, 10.608, 2.991], [9.107, 1.557, 7.321], [9.583, 2.911, 9.594], [5.161, 2.084, 4.256], [2.861, 3.253, 5.223], [9.177, 1.41, 0.72], [3.137, 2.001, 10.131], [0.587, 1.508, 8.758], [2.078, 10.742, 10.64], [9.147, 7.476, 6.859], [0.085, 2.272, 6.107], [7.174, 2.81, 8.77], [5.614, 1.997, 7.021], [8.558, 5.748, 8.596], [6.904, 6.799, 5.801], [9.232, 3.966, 6.952], [2.726, 8.809, 1.207], [6.047, 7.305, 2.601], [0.797, 0.536, 1.485], [7.488, 3.651, 0.018], [9.957, 5.731, 5.178], [7.49, 4.228, 5.014], [5.919, 4.218, 2.696], [8.69, 8.078, 4.214], [4.291, 10.627, 6.295]], "Si": [[4.686, 9.332, 5.455], [0.294, 6.61, 5.085], [1.411, 5.736, 7.627], [7.989, 9.623, 9.121]], "Ta": [[8.122, 1.833, 10.346], [1.345, 2.222, 4.54], [10.639, 2.825, 8.035], [9.169, 9.074, 2.764], [8.473, 5.706, 6.674], [6.651, 7.667, 0.653], [3.782, 6.465, 9.901]]}}, "run_times": ["melt and quench on the learned potential PET-MAD-S 1.6 (with VASP's single points, to correct its pressure), 6 runs (100 to 104 atoms): 5,978 to 9,154 s each on 4 vCPUs (AMD EPYC, Intel Xeon).", "r²SCAN+rVV10 relaxation in VASP, 6 runs (100 to 104 atoms): 445 to 3,060 s each on 16 vCPUs (AMD EPYC, Intel Xeon).", "r²SCAN response to a field in VASP, 4 runs (100 to 101 atoms): 1,801 to 4,410 s each on 16 vCPUs (AMD EPYC, Intel Xeon).", "r²SCAN+rVV10 force constants in VASP, 4 runs (100 to 101 atoms): 1,037 to 1,229 s each on 16 vCPUs (AMD EPYC, Intel Xeon).", "r²SCAN+rVV10 elastic constants in VASP, 6 runs (100 to 104 atoms): 1,307 to 2,893 s each on 16 vCPUs (AMD EPYC).", "HSE06 levels in VASP, 4 runs (100 to 101 atoms): 357 to 463 s each on 16 vCPUs (AMD EPYC).", "r²SCAN optical spectrum in VASP, 4 runs (100 to 101 atoms): 870 to 1,118 s each on 16 vCPUs (AMD EPYC, Intel Xeon)."]}